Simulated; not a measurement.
{"material": "Fe(110) on NbO(110) (niobium monoxide structure)", "family": "metal films on metallic oxides", "design": {"metal": "Fe(110)", "substrate": "NbO(110)"}, "interface": "Fe(110) on NbO(110) (niobium monoxide structure)", "metal_structure": "bcc", "model": "A clean film on a clean face, at 0 K. It is strained to a common cell with at least six of its atoms to a layer, and never to a smaller one or a multiple of that, even where the two lattices match, so it usually meets the face at many different sites. The work of adhesion is the work to part them, or twice the metal's surface energy if that is less. The contact angle follows from it by the Young–Dupré equation.", "method": "r²SCAN+rVV10 with PAW at 450 eV, in the DFT code. The learned potential PET-MAD searched for the face's reconstruction and the film's placing, and DFT relaxed the lowest that it found, with the ceramic's lower half held and the film's outer layers rigid. There is no dipole correction. Each material's crystal and surface energy, and an insulator's band edges, were calculated once beforehand, and aren't among this design's timed runs.", "check_against_measurements": {"summary": "No measurement of wetting was found for these crystals, so the values are unchecked. On insulating oxides and halides, the same method's changes were 0.73 J/m² off, against 0.84 for predicting none.", "properties": {}}, "known_limit": "There is no Hubbard U, and no spin unless the metal is a magnet, so the oxide's metal ions at the cut face may be poorly described.", "warnings": ["PET-MAD has no spin and distorts iron films, so this placing is little better than random. A defect left in the film can lower the work by about 0.25 J/m².", "The pair was screened for reactions by a potential with no spin, which can miss this metal's."], "caution": "Some of these results are doubtful; see the notes after them.", "work_of_adhesion_J_per_m2": 3.47, "work_to_part_J_per_m2": 3.47, "work_to_part_before_sides_relax_J_per_m2": 3.72, "work_to_part_by_PET_MAD_J_per_m2": 3.87, "given_back_as_sides_relax_J_per_m2": {"film": 0.17, "ceramic": 0.08}, "contact_angle_degrees": 77, "metal_surface_energy_J_per_m2": 2.84, "ceramic_surface_energy_mean_of_both_faces_J_per_m2": 2.82, "first_layer_above_highest_ceramic_atom_angstrom": 1.84, "first_layer_to_nearest_ceramic_atom": {"Fe–Nb": {"least_angstrom": 2.25, "mean_angstrom": 2.81, "film_atoms": 9, "film_atoms_near_the_least": 2, "near_means_within_angstrom": 0.35}, "Fe–O": {"least_angstrom": 2.07, "mean_angstrom": 2.72, "film_atoms": 9, "film_atoms_near_the_least": 4, "near_means_within_angstrom": 0.35}}, "in_the_top_angstrom_of_a_cell_of_the_bare_face": "1 Nb and 1 O", "area_angstrom2": 50.1, "film_principal_strains": [-0.0172, -0.0172], "angle_as_laid_between_film_shortest_in_plane_bond_and_face_shortest_repeat_degrees": 15.8, "k_mesh": [4, 4, 1], "crystals": ["NbO is indexed in Pm-3m, with a = 4.208 Å, as DFT relaxed it. It started from the Crystallography Open Database's entry 1010410, which PET-MAD relaxed first."], "structure_relaxed_by_PET_MAD": {"cell_angstrom": [[-5.952, 4.208, 0.0], [-5.952, -4.208, 0.0], [0.0, 0.0, 25.812]], "elements": ["Nb", "Nb", "Nb", "Nb", "O", "O", "O", "O", "Nb", "Nb", "O", "O", "Nb", "Nb", "Nb", "Nb", "O", "O", "O", "O", "Nb", "Nb", "O", "O", "Nb", "Nb", "Nb", "Nb", "O", "O", "O", "O", "Nb", "Nb", "O", "O", "Fe", "Fe", "Fe", "Fe", "Fe", "Fe", "Fe", "Fe", "Fe", "Fe", "Fe", "Fe", "Fe", "Fe", "Fe", "Fe", "Fe", "Fe", "Fe", "Fe", "Fe", "Fe", "Fe", "Fe", "Fe", "Fe", "Fe", "Fe", "Fe", "Fe", "Fe", "Fe", "Fe", "Fe", "Fe", "Fe"], "positions_angstrom": [[-4.476, 2.104, 5.609], [-4.476, -2.105, 5.609], [-7.428, -2.103, 5.612], [-7.428, 2.105, 5.612], [-1.502, -0.0, 5.503], [-7.453, -0.0, 5.503], [-4.45, -0.001, 5.5], [-10.401, -0.001, 5.5], [-2.976, -0.001, 6.93], [-8.928, -0.001, 6.93], [-5.951, -2.105, 7.029], [-5.951, 2.103, 7.029], [-7.44, -2.104, 8.488], [-7.44, 2.104, 8.488], [-4.464, 2.104, 8.488], [-4.464, -2.104, 8.488], [-4.464, -0.0, 8.488], [-10.416, -0.0, 8.488], [-1.488, -0.0, 8.488], [-7.44, 0.0, 8.488], [-0.008, -0.001, 9.992], [-5.939, -0.016, 9.986], [-2.983, 2.091, 9.968], [-2.982, -2.091, 10.015], [-4.476, 2.1, 11.532], [-4.418, -2.087, 11.622], [-7.454, -2.089, 11.491], [-7.504, 2.1, 11.652], [-1.471, 0.008, 11.457], [-7.432, 0.01, 11.386], [-4.489, 0.012, 11.478], [-10.469, 0.003, 11.444], [-2.942, 0.052, 12.968], [-8.941, -0.036, 12.855], [-5.998, -2.116, 12.903], [-5.938, 2.114, 12.92], [-15.43, 1.658, 14.698], [-13.444, 0.226, 14.931], [-13.034, 2.78, 14.388], [-11.437, -1.086, 14.618], [-11.002, 1.331, 14.458], [-16.795, -0.427, 14.559], [-9.01, -0.152, 15.062], [-14.739, -1.87, 14.405], [-18.698, 1.064, 14.351], [-17.088, 0.992, 16.33], [-15.161, -0.356, 16.255], [-13.958, 1.937, 16.44], [-13.135, -1.761, 16.275], [-11.868, 0.423, 16.447], [-11.595, 2.708, 16.426], [-10.226, -1.115, 16.559], [-9.581, 1.467, 16.506], [-7.346, 0.052, 16.468], [-15.686, 1.969, 18.293], [-13.702, 0.566, 18.293], [-13.041, 2.904, 18.293], [-11.718, -0.837, 18.293], [-11.057, 1.501, 18.293], [-16.347, -0.369, 18.293], [-9.073, 0.098, 18.293], [-14.363, -1.772, 18.293], [-18.331, 1.034, 18.293], [-17.008, 1.501, 20.312], [-15.025, 0.098, 20.312], [-14.363, 2.436, 20.312], [-13.041, -1.304, 20.312], [-12.379, 1.034, 20.312], [-11.718, 3.372, 20.312], [-10.396, -0.369, 20.312], [-9.734, 1.969, 20.312], [-7.75, 0.566, 20.312]]}, "structure_relaxed_by_DFT": {"cell_angstrom": [[-5.952, 4.208, 0.0], [-5.952, -4.208, 0.0], [0.0, 0.0, 25.812]], "elements": ["Nb", "Nb", "Nb", "Nb", "O", "O", "O", "O", "Nb", "Nb", "O", "O", "Nb", "Nb", "Nb", "Nb", "O", "O", "O", "O", "Nb", "Nb", "O", "O", "Nb", "Nb", "Nb", "Nb", "O", "O", "O", "O", "Nb", "Nb", "O", "O", "Fe", "Fe", "Fe", "Fe", "Fe", "Fe", "Fe", "Fe", "Fe", "Fe", "Fe", "Fe", "Fe", "Fe", "Fe", "Fe", "Fe", "Fe", "Fe", "Fe", "Fe", "Fe", "Fe", "Fe", "Fe", "Fe", "Fe", "Fe", "Fe", "Fe", "Fe", "Fe", "Fe", "Fe", "Fe", "Fe"], "positions_angstrom": [[-4.476, 2.104, 5.609], [-4.476, -2.105, 5.609], [-7.428, -2.103, 5.612], [-7.428, 2.105, 5.612], [-1.502, -0.0, 5.503], [-7.453, -0.0, 5.503], [-4.45, -0.001, 5.5], [-10.401, -0.001, 5.5], [-2.976, -0.001, 6.93], [-8.928, -0.001, 6.93], [-5.951, -2.105, 7.029], [-5.951, 2.103, 7.029], [-7.44, -2.104, 8.488], [-7.44, 2.104, 8.488], [-4.464, 2.104, 8.488], [-4.464, -2.104, 8.488], [-4.464, 0.0, 8.488], [-10.416, 0.0, 8.488], [-1.488, 0.0, 8.488], [-7.44, 0.0, 8.488], [0.001, -0.004, 9.96], [-5.946, -0.007, 9.968], [-2.977, 2.094, 9.961], [-2.98, -2.104, 9.979], [-4.447, 2.086, 11.535], [-4.433, -2.097, 11.579], [-7.443, -2.101, 11.505], [-7.482, 2.1, 11.575], [-1.441, -0.005, 11.421], [-7.376, 0.001, 11.434], [-4.492, 0.001, 11.446], [-10.492, -0.01, 11.443], [-2.941, 0.033, 12.853], [-8.939, -0.036, 12.796], [-5.966, -2.101, 12.866], [-5.957, 2.054, 12.877], [-15.623, 1.801, 14.667], [-13.683, 0.332, 14.97], [-13.1, 2.66, 14.568], [-11.701, -1.036, 14.605], [-11.052, 1.313, 14.602], [-16.401, -0.539, 14.861], [-9.107, -0.106, 15.034], [-14.467, -1.996, 14.616], [-18.393, 0.859, 14.568], [-17.039, 1.286, 16.739], [-15.055, -0.113, 16.847], [-14.365, 2.234, 16.806], [-13.056, -1.508, 16.755], [-12.35, 0.838, 16.804], [-11.754, 3.156, 16.762], [-10.466, -0.611, 16.828], [-9.753, 1.756, 16.788], [-7.705, 0.379, 16.815], [-15.691, 1.733, 18.85], [-13.707, 0.33, 18.85], [-13.045, 2.668, 18.85], [-11.723, -1.073, 18.85], [-11.062, 1.265, 18.85], [-16.352, -0.605, 18.85], [-9.078, -0.138, 18.85], [-14.368, -2.008, 18.85], [-18.336, 0.798, 18.85], [-17.013, 1.265, 20.868], [-15.029, -0.138, 20.868], [-14.368, 2.2, 20.868], [-13.045, -1.54, 20.868], [-12.384, 0.798, 20.868], [-11.723, 3.136, 20.868], [-10.4, -0.605, 20.868], [-9.739, 1.733, 20.868], [-7.755, 0.33, 20.868]]}, "notes_on_the_results": {"warnings": ["Some of the ceramic's atoms have moments in the joined cell, so its bare slab was relaxed with spin too, from those moments. That lowered it by 0.27 J/m², with moments that ended at up to 0.46 μB. The work to part allows for this, though only roughly, since the two cells' moments needn't be arranged alike. The ceramic's surface energy doesn't."]}, "run_times": ["search of a film's placings with PET-MAD (72 atoms): 107 s on 16 vCPUs (AMD EPYC).", "r²SCAN+rVV10 relaxation of a slab, 7 runs (36 to 72 atoms): 171 to 5,317 s each on 16 vCPUs (AMD EPYC, Intel Xeon)."]}